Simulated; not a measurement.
{"formula": "CuScS2", "space_group": "C2/m", "property": "refractive index and optical absorption", "method": {"name": "r²SCAN by independent particles, moved to HSE06's gap, without excitons, local fields, phonons or spin–orbit coupling", "program": "dft", "known_error": "In our tests on 54 crystals with direct gaps over 1.2 eV, it missed the refractive index measured below the gap by 3% on average, while Abbe numbers were about a quarter too high, and absorption near the edge was often only half the measured."}, "notes": ["The onsets share the error of HSE06's gap. In our tests on 80 compounds of Cu or Ag, HSE06 missed the measured gap by 0.35 eV on average, and was usually too narrow.", "The remaining notes are on the crystal's structure and ground state.", "r²SCAN puts Cu's and Ag's filled d levels too high, so such a compound's gap is typically 0.6 to 1.1 eV too narrow, and can close."], "caution": "Some of these results are doubtful; see the notes after them.", "values": {"refractive_index_at_long_wavelengths": 2.86, "electronic_permittivity": 8.19, "refractive_index_at_589_nm": 3.3, "refractive_index_at_589_nm_by_polarisation": {"at 6° from c": 3.2, "along b": 3.28, "nearly perpendicular to the bc plane": 3.43}, "birefringence_at_long_wavelengths": 0.11, "birefringence_at_589_nm": 0.233, "abbe_number": null, "onset_of_direct_absorption_at_1_per_μm_eV": 2.51, "onset_above_band_gap_eV": 0.53, "onset_of_direct_absorption_at_10_per_μm_eV": 2.66, "direct_absorption_at_589_nm_per_μm": 0.15, "efficiency_of_an_ideal_solar_cell_0.5_μm_thick_by_direct_absorption_percent": 12.8}, "structure": {"cell": {"a": 13.703, "b": 3.73, "c": 6.441, "beta": 118.02}, "sites": [["Cu", "4i", 0.0573, 0, 0.3806], ["Sc", "4i", 0.2522, 0, 0.2557], ["S", "4i", 0.1316, 0, 0.7979], ["S", "4i", 0.3713, 0, 0.7061]], "relaxed_in": "r²SCAN", "starting_structure": "a guess, made by putting other elements into another crystal's structure, and relaxing or resizing it with learned potentials"}, "ground_state": {"method": "r²SCAN", "program": "dft", "energy_above_hull_meV_per_atom": 0, "magnetic_order": "none"}, "notes_on_the_results": {"notes": ["Every transition is moved up by 0.78 eV, which makes the least direct gap 1.98 eV, as in HSE06. That is also its band gap.", "The transition across r²SCAN's least direct gap, at Γ, is forbidden or nearly so: its Kane energy 2|p|²/m is under 0.01 eV. The first transition at that point whose mean Kane energy is 1 eV or more lies 0.65 eV higher.", "Direct absorption that is under 1 per μm, but can still matter in a thick piece, begins at the least direct gap of 1.98 eV.", "Some polarisation reaches 1 per μm at 2.33 eV, and at 2.59 eV all of them do, a spread of 0.25 eV. The first polarisation lies nearly perpendicular to the bc plane and the last nearly perpendicular to the ab plane, 72° apart.", "Up to 9 eV, the mean ε₂, smoothed, has peaks of 11 at 3.0 eV, 11 at 4.5 eV and 6.3 at 8.0 eV.", "Light of 589 nm lies above the direct gap, so the index there is the real part of a complex one, which we haven't tested and which can change fast with the wavelength. The mean index rises by 0.7251 from 656 to 486 nm, for an Abbe number of 3.2, which doesn't count, since the crystal absorbs at or near those wavelengths.", "Sunlight (AM1.5G) offers 14.9 mA/cm² above the band gap of 1.98 eV, of which a film 500 nm thick on a mirror, with no reflection at its front, absorbs 8.3. With only the radiative loss of a perfect absorber with that gap, a film's efficiency would be 12.8%."]}, "run_times": {"this_property": ["HSE06 single point with band energies (8 atoms, 135 k-points, bands at 4 k-points): 27 s on 16 vCPUs (AMD EPYC).", "r²SCAN single point with independent-particle optics, 2 runs (8 atoms, 135 k-points): 14 s (1 k-point for the optics, 22 empty bands) and 3.5 min (40 empty bands) on 4 vCPUs (AMD EPYC).", "Together these used 22 vCPU-minutes."]}}